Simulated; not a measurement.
{"series": "adsorption of a growth species, as the face changes (reaction: GaCl(g) → GaCl*; crystal: InN; cover: none)", "what_changes": "the face", "about": "These values are gathered from the members' own records, and the series may have further members that aren't given here. A pair of members is compared in the methods that have both. The methods disagree on it if two put it in opposite orders, each by more than any stated margin, and it's otherwise too close to tell if one is within that margin. Signs are counted likewise. A percentage is null where the mean size is within the margin. Agreement between methods doesn't show that they're right.", "quantities": [{"quantity": "the adsorption energy, in eV", "methods_and_checks": ["Plane-wave PAW DFT on slabs in the DFT code, with no zero-point terms. A learned potential proposed the structures, r²SCAN+rVV10 converged them, and any other method is a single point on those. This sort of step hasn't been checked against measurements. Where 17 of our saddles' energies from the gas were set against experiments, mostly for small molecules on silicon and metals, r²SCAN+rVV10 was off by 0.38 eV on average (70% of their mean size), and too low in 16. On the same structures the error was 0.30 eV (55%) in rev-vdW-DF2, 0.28 eV (51%) in RPBE. RPBE has no dispersion term, so can put a state that dispersion binds, as it does a large adsorbed molecule, far too high. The methods' agreement is therefore also counted without it."], "members": [{"member": "(000-1)-2×2 with metal adatoms", "note": "Its own record lists a doubt. It opens a bond of the surface's as it binds.", "r²SCAN+rVV10": -3.38, "HSE06-D3(BJ)": -3.65, "rev-vdW-DF2": -2.79, "RPBE": -2.27}, {"member": "(0001)-2×2 with metal adatoms", "note": "Its own record lists a doubt. It opens a bond of the surface's as it binds.", "r²SCAN+rVV10": -2.11, "HSE06-D3(BJ)": -2.23, "rev-vdW-DF2": -1.67, "RPBE": -1.09}, {"member": "(10-10)", "r²SCAN+rVV10": -2.38, "HSE06-D3(BJ)": -2.45, "rev-vdW-DF2": -1.99, "RPBE": -1.4}, {"member": "(11-20)", "r²SCAN+rVV10": -2.44, "HSE06-D3(BJ)": -2.47, "rev-vdW-DF2": -1.94, "RPBE": -1.24, "ωB97M-V": -2.31}], "agreement": {"margin": 0.03, "all methods but RPBE": {"on_each_member's_sign": {"agree": 4, "disagree": 0}, "on_each_pair's_order": {"agree": 5, "disagree": 1}}, "all methods": {"on_each_member's_sign": {"agree": 4, "disagree": 0}, "on_each_pair's_order": {"agree": 5, "disagree": 1}}, "HSE06-D3(BJ) against r²SCAN+rVV10": {"on_each_member's_sign": {"agree": 4, "disagree": 0}, "on_each_pair's_order": {"agree": 5, "disagree": 0, "too_close_to_tell": 1}, "mean_difference": -0.123, "mean_absolute_difference_as_percent_of_the_mean_size": 4.8, "mean_absolute_difference_in_changes_between_members_as_percent_of_their_mean_size": 19.9}, "rev-vdW-DF2 against r²SCAN+rVV10": {"on_each_member's_sign": {"agree": 4, "disagree": 0}, "on_each_pair's_order": {"agree": 5, "disagree": 1}, "mean_difference": 0.48, "mean_absolute_difference_as_percent_of_the_mean_size": 18.6, "mean_absolute_difference_in_changes_between_members_as_percent_of_their_mean_size": 17.1}, "RPBE against r²SCAN+rVV10": {"on_each_member's_sign": {"agree": 4, "disagree": 0}, "on_each_pair's_order": {"agree": 5, "disagree": 1}, "mean_difference": 1.08, "mean_absolute_difference_as_percent_of_the_mean_size": 41.8, "mean_absolute_difference_in_changes_between_members_as_percent_of_their_mean_size": 19.4}}}]}